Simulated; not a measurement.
{"formula": "Ga5P3Se3", "space_group": "Pmm2", "property": "point defect", "of": {"defect": "N on Se's site", "site": ["Se", "2h", 0.5, 0.3412, 0.7306]}, "method": {"name": "r²SCAN supercell at one k-point, searched from several starting structures in PBEsol, corrected for its size, and set against HSE06's band edges", "program": "VASP 6.6.1, with our DFT code for the band edges and the permittivity, and pydefect 0.10.1 for the correction", "known_error": "Twenty-four acceptors' levels were 0.26 eV from measured ones on average, and mostly too deep, and localised holes were up to 0.8 eV too deep; formation energies were 0.5 eV off for Schottky and Frenkel pairs, nearly all in halides, and a like calculation of neutral oxygen vacancies was 0.8 eV off."}, "notes": ["N₂ is taken as no richer than at 1000 K and 1 bar, and all else is at 0 K.", "Only the nearest neighbours are listed, so longer bonds may be left out."], "caution": "Some of these results are doubtful; see the notes after them.", "structure": {"cell": {"a": 3.86, "b": 11.578, "c": 5.509}, "sites": [["Ga", "1a", 0, 0, 0], ["Ga", "2g", 0, 0.3365, 0.0084], ["Ga", "2h", 0.5, 0.1632, 0.4969], ["P", "1c", 0.5, 0, 0.7516], ["P", "2g", 0, 0.1667, 0.2493], ["Se", "1b", 0, 0.5, 0.2591], ["Se", "2h", 0.5, 0.3412, 0.7306]], "relaxed_in": "r²SCAN", "starting_structure": "a calculated one, made by putting other elements into a structure from the Materials Project or the Crystallography Open Database and relaxing it with the learned potential PET-OMat"}, "values": {"host_band_gap_eV": 1.59, "stable_charges": [0, -1], "further_charges_may_be_stable": true, "transition_levels": [{"charges": "0/-1", "above_valence_band_eV": 0.49, "below_conduction_band_eV": 1.1}], "formation_energy_with_fermi_level_at_valence_band_top_eV": {"+1": 2.04, "0": 1.93, "-1": 2.42}, "formation_energy_with_fermi_level_in_mid_gap_eV": 1.62, "growth_for_these_energies": {"favours_the_defect": "most", "chemical_potentials_from_elements_at_0_K_eV": {"N": -1.03, "Se": -0.73}, "in_equilibrium_with": ["the phases into which the crystal would decompose, in its place", "N₂ gas at 1000 K and 1 bar", "solid Ga₂Se₃ from the Materials Project", "solid Ga₇Se₁₀ (structure by analogy)"]}, "unpaired_electrons": {"0": 1, "-1": 0}, "capture_of_a_carrier": {"charge_before": 0, "captures": "electron", "zero_phonon_line_eV": 1.1, "relaxation_energy_eV": 0.45, "mean_phonon_energy_meV": 21, "huang_rhys_factor": 21.3, "classical_barrier_to_nonradiative_capture_eV": 0.23, "emission_peak_if_radiative_eV": 0.65, "emission_width_at_300_K_eV": 0.37}}, "ground_state": {"method": "r²SCAN", "program": "our DFT code", "energy_above_hull_meV_per_atom": 6, "magnetic_order": "none"}, "notes_on_the_results": {"notes": ["Charges from +1 to −1 were calculated, in a supercell of 55 atoms whose images lie 9.5 Å apart. There, at one mean-value k-point, away from Γ, VASP relaxed ten defect structures with PBEsol, and then, with r²SCAN, the best at each charge that the defect held. A relaxation stops, often at its first step in the second functional, once it is predicted to gain under 4 meV more in the first or 8 meV in the second, and that gain is counted. One that runs out of steps may have up to 50 meV left. The size correction (after Kumagai and Oba) uses a static permittivity of 10.4 to 11.9 by axis. Of two sites it is on the one that is lowest at a charge of −1, by 1.21 eV in PBEsol. Its other charges were started only there, and on another site its levels may differ.", "Aligned by the mean electrostatic potential, HSE06's valence-band top lies 0.30 eV below r²SCAN's, and its conduction-band bottom 0.23 eV above r²SCAN's, whose gap is 1.06 eV with the supercell's settings. Unless it is said below, a deep level stays put while those edges move, so its depth changes by that edge's shift.", "At the level (0/−1) the hole is localised on a pair of Se that were 3.78 Å apart, though it is at the point of spreading. Its energy is taken from the orbital that it empties, in the distorted cell with that orbital filled, since r²SCAN would spread it out, and moves with the valence-band top from r²SCAN to HSE06. It isn't known whether the defect can turn positive, since no starting structure put a second hole into the first one's distortion.", "At a charge of −1, it has 3 Ga at 1.91 Å, where Se had 3 Ga at 2.43 to 2.46 Å, and lies 0.6 Å off the site. At a charge of 0 the defect has the localised hole. It is shared by two Se, which close from 3.78 to 3.25 Å and hold 38% of its orbital each.", "At a charge of +1 it or the atoms near it can rearrange, but the best such structure that was found misses being stable by 0.11 eV where it comes nearest: it has 3 Ga at 1.89 Å, where Se had 3 Ga at 2.43 to 2.46 Å, and lies 0.6 Å off the site, and 2 Se atoms have moved 0.7 to 0.8 Å towards the defect's site, and two Se have formed a bond of 2.46 Å.", "These energies put the crystal 6 meV per atom above its competing phases of other formulas, which is within the functional's error, so it is taken as level with them, which narrows the chemical potentials' range or fixes them.", "At a charge of 0 the defect can capture an electron from the conduction-band bottom, which frees 1.10 eV. The atoms then move, by 4.6 amu^½ Å in mass-weighted distance, and give 0.45 eV to phonons, so the emission peaks at 0.65 eV. Of that relaxation, 0.07 eV is the correction for the cell's size, mostly for the ions' polarisation beyond it. The motion and its forces are only those within the cell. By the forces that set off that motion, the phonons' mean energy is 21 meV, and so the Huang–Rhys factor is 21. That makes the band 0.23 eV wide at half its height in the cold, and 0.37 eV at 300 K. The two states' parabolas cross 0.23 eV up, which is the classical barrier to capture without light. Any error in HSE06's gap passes into these energies. Stiff modes rule the phonons' mean energy, so the Huang–Rhys factor is a lower bound. In our tests in GaN, this method's emission peaks were 0.15 to 0.9 eV too low.", "The remaining notes are on the crystal's structure and ground state.", "At its size, the gap in r²SCAN is typically 20 to 40% too narrow, by our tests, and can be under half the real one."]}, "run_times": {"this_property": ["Our DFT code, r²SCAN single point (11 atoms, 32 k-points): 10 s on 4 vCPUs (AMD EPYC).", "Our DFT code, HSE06 single point with band energies (11 atoms, 64 k-points, bands at 4 k-points): 1.8 min on 16 vCPUs (AMD EPYC).", "Our DFT code, r²SCAN single point with band energies (11 atoms, 72 k-points, bands at 4 k-points): 13 s on 4 vCPUs (AMD EPYC).", "Our DFT code, r²SCAN DFPT Γ-point phonons, permittivity and Born charges with their ground state (11 atoms, 100 k-points, 384-point k-mesh for the density and further k-points of its own for the field's response): 87 s on 16 vCPUs (AMD EPYC).", "pydefect, finite-size charge corrections, 12 runs: 2 to 3 s each on 4 vCPUs (AMD EPYC), summing to 28 s.", "Its runs, timed or not, include those on the perfect crystal, and any on an element, but not those behind its hull of competing phases."]}}